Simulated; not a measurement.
{"material": "amorphous Si₁₂Sb₁₁Te₇₇", "family": "chalcogenide glasses", "design": {"Ge": 0, "As": 0, "Sb": 11, "Si": 12, "Ga": 0, "chalcogens": {"Te": 100}}, "nominal_atomic_percent": {"Si": 12, "Sb": 11, "Te": 77.0}, "method": "One small cell of this glass, which a learned potential quenched from the melt. r²SCAN-D3 in the DFT code relaxed the atoms without spin, in a cell whose volume the potential had set, and HSE06 was run on the result. A gap lies between a cell's highest filled and lowest empty levels at Γ. The gap without tail states leaves about four orbitals per hundred atoms out of each band. The formation energy is from the elements' crystals, with no correction. The quench is many orders of magnitude faster than any real melt's, and the glass has no hydrogen or pores, so a deposited film may be denser or lighter. This composition may crystallise or unmix when it is really melted. In tests r²SCAN-D3 lowered the potential's resting cells by 20 to 75 meV/atom, so the potential's structures are approximate. No glass with Sb and without Ge was compared with measurements. In such selenides this potential has given Sb four Se at 2.72 Å, where measured Ge–Ga–Sb–Se glasses have three at 2.58 Å, so this network may be its artefact.", "check_against_measurements": "None of these values has been checked against measurements.", "atoms_in_the_cell": {"Sb": 10, "Si": 9, "Te": 62}, "shows_crystalline_order": false, "formation_energy_ev_per_atom": 0.042, "r2scan_gap_ev": 0.247, "r2scan_gap_without_tail_states_ev": 0.944, "hse06_gap_ev": 0.365, "hse06_gap_without_tail_states_ev": 1.233, "relaxation": {"converged": true, "steps": 32, "energy_change_ev": -3.183, "largest_force_left_ev_per_angstrom": 0.044}, "structure_from_the_learned_potential": {"cubic_cell_side_angstrom": 14.263, "positions_angstrom": {"Sb": [[9.078, 9.042, 11.909], [6.787, 3.154, 0.276], [8.791, 13.059, 3.507], [4.465, 1.311, 11.569], [12.24, 0.801, 1.15], [12.522, 4.492, 4.266], [4.549, 6.204, 6.522], [14.22, 7.098, 1.73], [13.283, 6.24, 7.648], [7.104, 9.853, 5.878]], "Si": [[4.318, 2.546, 7.69], [0.019, 8.818, 5.094], [0.999, 8.315, 12.455], [11.514, 11.512, 5.355], [2.751, 11.966, 12.412], [0.182, 8.714, 10.309], [6.102, 5.901, 2.832], [5.216, 13.247, 7.113], [1.337, 13.556, 13.417]], "Te": [[2.555, 13.88, 1.337], [5.219, 10.81, 7.816], [6.273, 9.383, 11.989], [11.441, 12.121, 2.92], [4.258, 7.264, 3.902], [0.729, 0.773, 3.188], [9.603, 12.988, 11.42], [8.934, 7.143, 0.378], [13.531, 3.103, 0.011], [8.608, 8.305, 7.779], [5.037, 12.985, 12.757], [2.418, 11.534, 9.955], [5.523, 13.684, 4.595], [2.958, 6.31, 0.725], [2.055, 6.017, 12.392], [7.3, 5.422, 6.326], [6.846, 2.393, 7.509], [1.823, 7.77, 8.627], [0.044, 3.705, 8.408], [12.335, 7.319, 10.2], [10.893, 5.269, 6.437], [13.28, 12.8, 13.856], [9.995, 2.947, 9.229], [9.674, 1.255, 4.92], [13.083, 8.317, 13.684], [10.355, 2.89, 2.868], [7.325, 2.434, 11.524], [0.737, 6.38, 5.059], [9.175, 6.021, 10.547], [11.878, 9.063, 5.906], [10.03, 5.085, 13.041], [4.403, 11.233, 3.853], [2.703, 9.776, 13.68], [1.57, 10.008, 6.694], [9.33, 10.535, 9.449], [12.926, 0.436, 10.199], [1.059, 12.429, 4.972], [4.079, 2.776, 13.9], [1.413, 1.143, 11.722], [9.974, 1.026, 13.501], [6.051, 6.547, 0.355], [11.554, 6.696, 2.588], [8.242, 6.666, 3.951], [5.69, 10.658, 1.45], [7.689, 0.4, 0.72], [0.424, 9.683, 2.783], [11.895, 2.819, 11.337], [7.01, 14.114, 8.677], [13.924, 11.173, 10.279], [6.303, 5.101, 10.661], [0.939, 3.509, 2.19], [9.444, 11.338, 13.612], [13.103, 13.056, 6.568], [3.127, 0.302, 7.754], [8.164, 10.065, 2.446], [5.472, 7.863, 9.864], [3.654, 3.954, 9.703], [13.924, 2.362, 6.064], [5.924, 3.408, 3.075], [10.818, 0.393, 8.274], [9.109, 12.004, 6.238], [3.435, 3.738, 5.666]]}}, "structure_relaxed_by_dft": {"cubic_cell_side_angstrom": 14.263, "positions_angstrom": {"Sb": [[9.581, 9.119, 12.019], [6.757, 3.403, 0.146], [9.165, 12.888, 3.309], [4.425, 1.398, 11.303], [12.202, 0.632, 1.104], [11.828, 4.525, 4.669], [3.188, 6.139, 6.11], [13.819, 7.275, 1.588], [13.161, 6.313, 7.778], [7.148, 9.468, 6.415]], "Si": [[4.341, 2.638, 7.494], [0.26, 8.757, 5.027], [0.955, 8.422, 12.476], [11.86, 11.408, 5.182], [2.603, 12.068, 12.159], [0.083, 8.581, 10.335], [6.001, 5.87, 3.042], [5.423, 13.306, 7.109], [1.31, 13.687, 13.281]], "Te": [[2.605, 13.82, 1.19], [5.397, 11.006, 8.137], [6.767, 9.354, 11.843], [11.759, 11.733, 2.687], [4.099, 7.38, 3.743], [0.654, 0.572, 2.856], [9.645, 13.101, 11.508], [9.131, 7.403, 0.601], [13.215, 3.121, 0.032], [9.049, 8.527, 8.287], [4.94, 12.975, 12.307], [1.959, 11.762, 9.761], [5.751, 13.586, 4.607], [2.838, 6.434, 0.908], [1.795, 6.036, 12.606], [6.314, 6.811, 7.207], [6.816, 2.464, 6.898], [1.714, 7.6, 8.691], [0.258, 3.811, 7.983], [12.491, 6.86, 10.486], [10.512, 5.207, 7.102], [13.213, 12.932, 13.622], [10.175, 2.622, 9.257], [10.023, 0.914, 4.838], [13.015, 8.876, 13.685], [9.996, 3.086, 3.106], [7.306, 2.128, 11.376], [0.575, 6.261, 4.797], [9.124, 5.515, 11.057], [12.138, 8.988, 5.854], [10.036, 4.891, 13.567], [4.723, 11.021, 4.04], [2.855, 9.849, 13.361], [1.928, 9.828, 6.593], [10.237, 10.707, 9.626], [13.462, 0.447, 9.978], [1.538, 12.247, 4.946], [4.112, 2.842, 13.707], [1.401, 1.553, 11.886], [9.903, 1.09, 13.356], [5.846, 6.7, 0.609], [11.008, 6.948, 2.579], [7.854, 6.272, 4.713], [5.929, 10.842, 1.578], [7.849, 0.791, 0.923], [0.501, 9.716, 2.725], [12.398, 2.788, 10.981], [7.239, 0.195, 8.414], [13.556, 10.964, 10.002], [6.359, 4.835, 10.776], [0.629, 3.31, 2.217], [9.141, 11.369, 13.722], [13.491, 12.989, 6.318], [3.345, 0.326, 7.864], [8.326, 9.83, 2.45], [5.364, 7.664, 10.13], [3.602, 4.06, 9.41], [13.255, 2.384, 5.961], [5.658, 3.377, 2.818], [10.946, 0.099, 8.524], [9.533, 11.983, 6.008], [3.337, 3.447, 5.303]]}}, "run_times": ["a learned potential's quench at 0.5 K/ps in LAMMPS, 4 melts to a run, 4 runs (400 atoms): 3,813 to 3,825 s each on 4 vCPUs (Intel Xeon).", "a learned potential's quench of 6 small cells in LAMMPS (79 atoms): 218 s on 4 vCPUs (AMD EPYC).", "r²SCAN-D3 relaxation, 6 runs (79 to 81 atoms): 217 to 911 s each on 16 vCPUs (AMD EPYC, Intel Xeon).", "r²SCAN-D3 single point, 6 runs (79 to 81 atoms): 9 to 29 s each on 16 vCPUs (AMD EPYC, Intel Xeon).", "HSE06 single point, 6 runs (79 to 81 atoms): 29 to 92 s each on 16 vCPUs (AMD EPYC, Intel Xeon)."]}